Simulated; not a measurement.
{"formula": "CsLiRuF6", "space_group": "P312", "property": "magnetocrystalline anisotropy and orbital moments", "method": {"name": "r²SCAN with spin–orbit coupling", "program": "dft", "known_error": "Our tests hardly cover such a crystal, and so don't give its error."}, "notes": ["These values belong to the calculated collinear order, which may well not be the real one, and another order would have others.", "With 4d and 5d ions we have set three insulators against measurements, whose sizes are uncertain by a factor of two or three. For SrRu₂O₆ and NaOsO₃ r²SCAN gave the measured easy axis, but a smaller size, by up to about five times, or fifteen with canting left out. For (NH₄)₂ReF₆, with rubidium standing in for its ammonium, it gave about twice the size that a powder's susceptibility suggests, and the other sign.", "The finest k-mesh has 384 points, with a smearing of 0.05 eV.", "The anisotropy is for 0 K, and includes the dipolar energy.", "The remaining notes are on the crystal's structure and ground state.", "r²SCAN can choose the wrong magnetic order, or give one to a crystal that really has none."], "caution": "Some of these results are doubtful; see the notes after them.", "values": {"anisotropy_constant_MJ_per_m3": -7.24, "anisotropy_energy_meV_per_magnetic_atom": -7.2, "easy_plane_at_right_angles_to": "c", "direction_is_clear_of_the_known_error": null, "spin_magnetisation_T": 0.15}, "structure": {"cell": {"a": 5.287, "c": 6.569}, "sites": [["Cs", "1a", 0, 0, 0], ["Li", "1d", "1/3", "2/3", 0.5], ["Ru", "1f", "2/3", "1/3", 0.5], ["F", "6l", 0.3788, 0.0152, 0.6625]], "relaxed_in": "r²SCAN", "starting_structure": "a calculated one from the Alexandria database"}, "ground_state": {"method": "r²SCAN", "program": "dft", "energy_above_hull_meV_per_atom": 32, "magnetic_order": "ferromagnetic", "kind_of_order_is_decided_in_this_method": false}, "notes_on_the_results": {"notes": ["These values may be far off, even in sign, since it is an insulator whose Ru has 3 of one spin's d orbitals, and 1 of the other's, over 80% full. In a 4d or 5d ion with four d electrons, spin–orbit coupling may really cancel the moment.", "The anisotropy is from self-consistent runs with spin–orbit coupling, since second variation fails for it. In r²SCAN, without the coupling, the spin moments within atomic spheres are Ru 1.20, F 0.06 μB. Without spin–orbit coupling, and on a rough k-mesh, the gap is about 0.7 eV. With the coupling, the narrowest in the self-consistent runs is 0.64 eV.", "The spins come out lying in the plane at right angles to c. Along c they cost 7.18 meV per magnetic atom more, so K = −7.24 MJ/m³.", "No orbital moments are given, since they come from second variation, which fails for this crystal.", "The anisotropy field 2|K|/M would be 124.1 T, but no field, magnetic hardness or energy product is given as a value where μ₀M is under 0.2 T.", "The remaining notes are on the crystal's structure and ground state.", "The magnetic order is undecided, since the lowest states are too close to rank with confidence.", "Without a U, the gap in r²SCAN of a compound with moments on an open d shell can be several times too narrow.", "The ground state leaves out spin–orbit coupling, which is strong on Ru, and can change or remove the moments, and with them the order and any gap."]}, "run_times": {"this_property": ["r²SCAN single point with force-theorem magnetic anisotropy, stopped by an error (9 atoms, 100 k-points, spin-polarised): 41 s on 16 vCPUs (Intel Xeon).", "r²SCAN single point (9 atoms, 100 k-points, spin-polarised): 32 s on 4 vCPUs (Intel Xeon).", "pymatgen, Ewald sums of magnetic dipoles: 1 s on 4 vCPUs (Intel Xeon).", "r²SCAN+SOC single point, 2 runs (9 atoms, 100 k-points): 2.0 to 2.4 min each on 4 vCPUs (Intel Xeon).", "r²SCAN+SOC single point, 2 runs (9 atoms, 384 k-points): 59 s to 2.1 min each on 16 vCPUs (Intel Xeon).", "Together these used 79 vCPU-minutes."]}}